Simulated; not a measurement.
{"material": "amorphous Y₀.₉La₀.₁O₁.₂₉N₀.₁₄ on SiGe", "family": "amorphous insulators on silicon, germanium and other cubic channels", "design": {"channel": "SiGe", "host": "Y", "guest": "La", "share": 0.1, "nitrogen": 0.1}, "what": "one cell of amorphous Y₀.₉La₀.₁O₁.₂₉N₀.₁₄", "formula": "La4Y36N6O51", "method": "Quenched from the melt with the learned potential PET-MAD, which also gave the vibrations, and relaxed with its cell in r²SCAN (our DFT code). The gap with vibrations is from one snapshot, so its difference from the gap at rest is noisy. A gap is at Γ. It passes over one filled level for every 20 anions, and up to as many empty ones that are spread over fewer than ten atoms. The optical permittivity is from r²SCAN in VASP.", "check_against_measurements": {"summary": "This method failed its check, against internal photoemission from one group on 12 channels and photoemission from seven groups on silicon. Between channels, a change in the insulator's conduction edge over the channel's valence edge was 0.68 eV off (root mean square), where 0.5 was allowed and predicting no change gives 0.70. A change of insulator was 0.69 eV off for electrons, against 0.64, and 0.87 for holes, against 0.92. Without silica, both were about twice as far off as predicting no change. Against internal photoemission, the conduction edges of insulators other than silica lay 0.5 eV too low on silicon, on average, and 0.5 eV too high on germanium. Barriers for holes were 0.7 eV too high on average, and Al₂O₃'s and HfO₂'s on silicon 0.9 to 2.3 eV too high. Nine of the alloy channels weren't compared, SiGe among them. The channel's gap, which the barrier for electrons subtracts, is unchecked, as are the density, the permittivity and the bonds.", "properties": {}}, "caveats": ["By our own rule, a cell is partly crystallised if its cations' strongest Bragg peak is over half a perfect crystal's. Glassy ones have 0.15 to 0.4 of it, and some lie between.", "The hybrid's gaps of these glasses can miss those of real films by about 2 eV either way. Silica's is 9.9 eV against a measured 8.9 (Afanas'ev and Stesmans, 2000)."], "quench_ps": 13.8, "partly_crystallised": false, "density_g_cm3": 5.008, "optical_permittivity_zz": 4.069, "gap_ev": {"r2scan": 2.853, "hse06": 3.616, "dielectric_dependent_pbe0": 4.308, "dielectric_dependent_pbe0_with_vibrations": 4.048}, "cations": {"La": {"anions_around": 5.75, "median_bond_angstrom": 2.454}, "Y": {"anions_around": 5.694, "median_bond_angstrom": 2.287}}, "largest_force_left_ev_angstrom": 0.055, "structure_from_learned_potential": {"lattice_angstrom": [[11.629, 0.0, 0.0], [0.0, 11.629, 0.0], [0.0, 0.0, 11.629]], "sites_fractional": [["O", 0.4391, 0.3202, 0.7449], ["Y", 0.3114, 0.945, 0.6178], ["N", 0.5926, 0.8519, 0.3084], ["O", 0.2982, 0.926, 0.2185], ["Y", 0.9667, 0.7341, 0.8452], ["Y", 0.1268, 0.8832, 0.3474], ["N", 0.7647, 0.9074, 0.1045], ["Y", 0.1023, 0.0582, 0.881], ["O", 0.191, 0.4364, 0.8942], ["O", 0.799, 0.3573, 0.4], ["Y", 0.7218, 0.7174, 0.6968], ["O", 0.7349, 0.0779, 0.3904], ["Y", 0.0302, 0.6715, 0.5331], ["O", 0.4742, 0.1823, 0.9628], ["O", 0.4327, 0.5708, 0.8763], ["Y", 0.129, 0.2293, 0.1339], ["Y", 0.5701, 0.8711, 0.5008], ["Y", 0.0662, 0.3912, 0.4883], ["O", 0.9076, 0.7021, 0.6716], ["Y", 0.8488, 0.1653, 0.7162], ["O", 0.2779, 0.1816, 0.2269], ["O", 0.2265, 0.1977, 0.9719], ["Y", 0.6581, 0.0148, 0.2232], ["La", 0.6098, 0.2381, 0.4331], ["N", 0.7345, 0.1, 0.8572], ["O", 0.4954, 0.76, 0.0846], ["O", 0.3277, 0.9261, 0.9464], ["O", 0.1778, 0.0422, 0.7082], ["O", 0.1325, 0.6939, 0.9278], ["Y", 0.5195, 0.4926, 0.7153], ["Y", 0.6803, 0.74, 0.1632], ["O", 0.6385, 0.5698, 0.0772], ["Y", 0.8255, 0.2023, 0.9954], ["N", 0.9633, 0.9198, 0.9132], ["N", 0.3275, 0.7693, 0.6939], ["O", 0.4127, 0.3861, 0.0875], ["O", 0.7314, 0.1908, 0.1711], ["O", 0.9559, 0.1666, 0.132], ["O", 0.7878, 0.7129, 0.8909], ["Y", 0.4494, 0.5733, 0.0748], ["Y", 0.3478, 0.3268, 0.9182], ["Y", 0.7632, 0.9141, 0.9137], ["La", 0.4529, 0.7951, 0.8686], ["O", 0.7368, 0.8544, 0.5722], ["O", 0.5523, 0.3676, 0.2869], ["O", 0.6922, 0.2404, 0.6393], ["Y", 0.3596, 0.6772, 0.5205], ["O", 0.5571, 0.6752, 0.5563], ["Y", 0.0881, 0.5323, 0.0298], ["Y", 0.3575, 0.3497, 0.2784], ["O", 0.1387, 0.0164, 0.0682], ["O", 0.4959, 0.1105, 0.2045], ["O", 0.1662, 0.2895, 0.6239], ["O", 0.9625, 0.5176, 0.8781], ["O", 0.0411, 0.235, 0.3954], ["O", 0.4058, 0.2317, 0.4324], ["O", 0.4839, 0.0246, 0.6036], ["Y", 0.0467, 0.3839, 0.7751], ["Y", 0.7633, 0.4076, 0.5942], ["O", 0.3844, 0.8571, 0.4478], ["O", 0.962, 0.0007, 0.3122], ["O", 0.216, 0.0202, 0.4581], ["La", 0.2411, 0.6052, 0.7765], ["O", 0.1589, 0.4162, 0.1721], ["O", 0.2429, 0.4225, 0.4165], ["Y", 0.3477, 0.07, 0.0665], ["O", 0.927, 0.3341, 0.6363], ["Y", 0.8602, 0.4998, 0.2802], ["Y", 0.9592, 0.9517, 0.1231], ["O", 0.1012, 0.5299, 0.6432], ["Y", 0.5764, 0.5434, 0.3861], ["O", 0.7046, 0.523, 0.7372], ["O", 0.7118, 0.3457, 0.9771], ["O", 0.7315, 0.6205, 0.3114], ["Y", 0.8594, 0.9422, 0.4702], ["O", 0.9093, 0.5201, 0.1045], ["Y", 0.7778, 0.5235, 0.9537], ["O", 0.0637, 0.8046, 0.1863], ["Y", 0.8835, 0.1799, 0.3093], ["O", 0.0144, 0.8464, 0.487], ["O", 0.2595, 0.6488, 0.1219], ["O", 0.925, 0.0678, 0.5851], ["O", 0.9768, 0.2161, 0.8577], ["Y", 0.5793, 0.2831, 0.1057], ["Y", 0.0972, 0.1232, 0.554], ["Y", 0.4192, 0.7876, 0.2608], ["Y", 0.3625, 0.0614, 0.3472], ["O", 0.3573, 0.5194, 0.6271], ["La", 0.558, 0.1371, 0.7731], ["O", 0.6169, 0.8528, 0.797], ["O", 0.5759, 0.4206, 0.535], ["O", 0.005, 0.545, 0.3908], ["Y", 0.2054, 0.5753, 0.2908], ["Y", 0.3359, 0.3412, 0.5727], ["O", 0.1917, 0.7072, 0.4226], ["Y", 0.1988, 0.8228, 0.0578], ["N", 0.4073, 0.5936, 0.3142]]}, "structure_after_r2scan": {"lattice_angstrom": [[12.101, -0.318, 0.008], [-0.318, 11.481, -0.154], [0.008, -0.154, 11.123]], "sites_fractional": [["O", 0.4273, 0.3236, 0.7437], ["Y", 0.3119, 0.9508, 0.6325], ["N", 0.5962, 0.8455, 0.3161], ["O", 0.2969, 0.9278, 0.2236], ["Y", 0.9633, 0.7188, 0.8256], ["Y", 0.1313, 0.8807, 0.3458], ["N", 0.7713, 0.9114, 0.1089], ["Y", 0.0877, 0.0653, 0.8844], ["O", 0.1819, 0.4325, 0.8915], ["O", 0.8196, 0.3497, 0.3966], ["Y", 0.7122, 0.7125, 0.6938], ["O", 0.7335, 0.0718, 0.3942], ["Y", 0.034, 0.6642, 0.5241], ["O", 0.4606, 0.1874, 0.9649], ["O", 0.431, 0.5742, 0.8756], ["Y", 0.1248, 0.2261, 0.1681], ["Y", 0.5738, 0.8853, 0.5171], ["Y", 0.0621, 0.3837, 0.4726], ["O", 0.8764, 0.6384, 0.6327], ["Y", 0.841, 0.1682, 0.7005], ["O", 0.2867, 0.1902, 0.2374], ["O", 0.2179, 0.1977, 0.9819], ["Y", 0.6536, 0.0154, 0.222], ["La", 0.6277, 0.2601, 0.4369], ["N", 0.7404, 0.0982, 0.8574], ["O", 0.5114, 0.7651, 0.0822], ["O", 0.3286, 0.9212, 0.9509], ["O", 0.1696, 0.043, 0.7117], ["O", 0.1124, 0.681, 0.9281], ["Y", 0.5168, 0.4925, 0.7112], ["Y", 0.6829, 0.744, 0.1653], ["O", 0.637, 0.5648, 0.0813], ["Y", 0.8247, 0.2136, 0.9973], ["N", 0.9656, 0.9069, 0.902], ["N", 0.3229, 0.7723, 0.6974], ["O", 0.4135, 0.3885, 0.0933], ["O", 0.7288, 0.1985, 0.1745], ["O", 0.9542, 0.1569, 0.1247], ["O", 0.798, 0.7082, 0.8852], ["Y", 0.4558, 0.5765, 0.0768], ["Y", 0.3352, 0.3276, 0.9238], ["Y", 0.7745, 0.9127, 0.9079], ["La", 0.4576, 0.8025, 0.8722], ["O", 0.7394, 0.8611, 0.5832], ["O", 0.5651, 0.3834, 0.2892], ["O", 0.6962, 0.2608, 0.644], ["Y", 0.3595, 0.6818, 0.52], ["O", 0.5527, 0.6863, 0.5668], ["Y", 0.061, 0.5171, 0.0224], ["Y", 0.3788, 0.3636, 0.2907], ["O", 0.1364, 0.0091, 0.0744], ["O", 0.498, 0.1094, 0.2095], ["O", 0.15, 0.2829, 0.6163], ["O", 0.9446, 0.5038, 0.863], ["O", 0.0505, 0.2284, 0.3651], ["O", 0.4206, 0.2451, 0.4468], ["O", 0.4848, 0.0244, 0.6402], ["Y", 0.0453, 0.3763, 0.7654], ["Y", 0.7871, 0.4449, 0.614], ["O", 0.3953, 0.8682, 0.4549], ["O", 0.9733, 0.9948, 0.3157], ["O", 0.224, 0.0209, 0.4631], ["La", 0.246, 0.6044, 0.7842], ["O", 0.1422, 0.42, 0.1635], ["O", 0.2401, 0.4192, 0.4114], ["Y", 0.3345, 0.0739, 0.0692], ["O", 0.9273, 0.3369, 0.6219], ["Y", 0.8555, 0.4974, 0.2804], ["Y", 0.9615, 0.9424, 0.1218], ["O", 0.1054, 0.537, 0.6425], ["Y", 0.586, 0.5711, 0.389], ["O", 0.6893, 0.5228, 0.761], ["O", 0.6921, 0.3337, 0.9609], ["O", 0.7469, 0.6322, 0.3163], ["Y", 0.8593, 0.9231, 0.4583], ["O", 0.892, 0.4785, 0.0958], ["Y", 0.7638, 0.5164, 0.9485], ["O", 0.0606, 0.7909, 0.1845], ["Y", 0.8798, 0.1722, 0.311], ["O", 0.0169, 0.8464, 0.499], ["O", 0.2826, 0.6699, 0.1216], ["O", 0.9176, 0.0716, 0.5629], ["O", 0.9702, 0.2139, 0.8467], ["Y", 0.5765, 0.2838, 0.1055], ["Y", 0.0914, 0.1057, 0.549], ["Y", 0.4195, 0.7937, 0.2559], ["Y", 0.3687, 0.0702, 0.3548], ["O", 0.3602, 0.5181, 0.6209], ["La", 0.5687, 0.1608, 0.7873], ["O", 0.6252, 0.838, 0.806], ["O", 0.6178, 0.4516, 0.5325], ["O", 0.013, 0.54, 0.3745], ["Y", 0.2114, 0.5727, 0.2799], ["Y", 0.318, 0.3369, 0.5776], ["O", 0.1963, 0.7112, 0.4177], ["Y", 0.1927, 0.8199, 0.0513], ["N", 0.4114, 0.5916, 0.3127]]}, "run_times": ["r²SCAN and HSE06 on the channel's crystal in our DFT code (8 atoms): 40 s on 16 vCPUs (AMD EPYC).", "melt, quench and vibrations of the glass with PET-MAD, 6 runs (97 atoms): 1,808 to 3,232 s each on 4 vCPUs (AMD EPYC).", "r²SCAN relaxation of the glass in our DFT code, 6 runs (97 atoms): 162 to 322 s each on 16 vCPUs (AMD EPYC, Intel Xeon).", "levels of the glass in our DFT code, once with HSE06 and twice with dielectric-dependent PBE0, 6 runs (97 atoms): 227 to 491 s each on 16 vCPUs (AMD EPYC, Intel Xeon).", "melt and quench of the insulator on the channel with PET-MAD, 10 runs (220 atoms): 570 to 2,339 s each on 16 vCPUs (AMD EPYC, Intel Xeon).", "r²SCAN relaxation of the stack in our DFT code, 10 runs (220 atoms): 205 to 531 s each on 16 vCPUs (AMD EPYC, Intel Xeon)."]}